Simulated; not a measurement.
{"material": "amorphous Al₆₀Ca₄₀ oxide", "family": "silicate glasses and oxynitrides", "design": {"base": "Al", "second": "Ca", "second_percent": 40, "third": null, "third_percent": 0, "fourth": null, "fourth_percent": 0, "nitrogen": 0}, "nominal_atomic_percent": {"Al": 26.09, "Ca": 17.39, "O": 56.52}, "method": "The learned potential PET-MAD-S 1.6 cooled 6 melts of about 100 atoms (starting temperature 3300 to 3700 K) at 72 to 82 K/ps, with its pressure corrected to DFT's, to 45% of their starting temperature, and then to 300 K in a few ps. r²SCAN+rVV10 then relaxed each glass's atoms and volume at 0 K. Springs kept the hot anions from pairing. So fast a quench leaves more disorder than a real glass has, and the composition may really crystallise or unmix. VASP then calculated the cells in r²SCAN+rVV10 at one k-point, without spin. A cell counts as relaxed if no force is over 0.15 eV/Å. A learned potential proposes how the ions follow a strain or a field, and directions in which it slides are pinned. That can leave one cell's modulus a fifth too high. The moduli are Voigt's averages, an upper bound. Neighbours are counted within 1.32 times the cation's usual distance to its three nearest anions, and their means are over the cations. The mean bond length averages each kind of bond's median. The formation energy is from the elements' crystals and molecules, whose runs had their own cutoff and k-meshes, with no correction. The electrons' responses are plain r²SCAN's. The spectrum is of independent electrons on a finer mesh, with the empty bands raised by HSE06's shift. Tauc's line is fitted where α is 30,000 to 200,000 per cm, and no gap is given where it ends well below the cells' lowest transitions. The index is at 633 nm, from ε∞ in a finite field, with that spectrum's dispersion.", "check_against_measurements": {"summary": "Against measurements on dense films and bulk glasses of oxides and oxynitrides, this method's mean error, and its root-mean-square error in a change, were: density 1% low and 5% (45 cases); Young's modulus 18% low and 21% (29 cases); index 1% high and 3% (34 cases); dielectric constant κ 3% low and 37% (76 cases); Tauc gap 13% low and 23% (31 cases, and 1 with no value). Over amorphous materials of all sorts, they were 1% high and 2% for 50 bond lengths, and 1% high and 13% for 53 coordination numbers. No formation energy or thermal conductivity was compared.", "properties": {"density": {"bar": "met", "least_change_taken_as_resolved": "12%"}, "Young's modulus": {"bar": "missed, with an error in a change of 21% (23% among films), against a bar of 11% and 64% for predicting no change", "least_change_taken_as_resolved": "26%"}, "refractive index": {"bar": "missed, with an error in a change of 4.1% among films, against a bar of 3.5% and 19% for predicting no change", "least_change_taken_as_resolved": "7%"}, "dielectric constant κ": {"bar": "missed, with an error in a change of 37% (45% among films), against a bar of 15% and 90% for predicting no change", "least_change_taken_as_resolved": "57%"}, "Tauc gap": {"bar": "missed, with an error in a change of 23%, against a bar of 9% and 39% for predicting no change", "least_change_taken_as_resolved": "26%"}, "mean bond length": {"bar": "missed, with an error in a change of 2.7% among films, against a bar of 2% and 22% for predicting no change", "least_change_taken_as_resolved": "4%"}, "mean coordination number": {"bar": "missed, with an error in a change of 13% (15% among films), against a bar of 10% and 69% for predicting no change", "least_change_taken_as_resolved": "17%"}}}, "density_g_per_cm3": {"mean": 2.917, "standard_error": 0.033, "cells": 6}, "youngs_modulus_gpa": {"mean": 91.669, "standard_error": 4.956, "cells": 6}, "refractive_index": {"mean": 1.685, "standard_error": 0.01, "cells": 4}, "static_dielectric_constant": {"mean": 9.649, "standard_error": 0.422, "cells": 4}, "tauc_gap_ev": {"mean": 5.39, "standard_error": 0.063, "cells": 4}, "mean_coordination": {"mean": 4.873, "standard_error": 0.046, "cells": 6}, "mean_bond_length_angstrom": {"mean": 2.075, "standard_error": 0.005, "cells": 6}, "formation_energy_ev_per_atom": {"mean": -3.269, "standard_error": 0.006, "cells": 6}, "reuss_lower_bound_on_youngs_modulus_gpa": 78.254, "neighbours": {"Al": {"O": {"number": 4.115, "median_distance_angstrom": 1.766}}, "Ca": {"O": {"number": 6.01, "median_distance_angstrom": 2.391}}, "O": {"Al": {"number": 1.899, "median_distance_angstrom": 1.766}, "Ca": {"number": 1.849, "median_distance_angstrom": 2.391}}}, "spectrum": {"note": "Near and below the gap it includes the defect states that so fast a quench leaves.", "photon_energy_ev": [4.4, 4.9, 5.4, 5.9, 6.4, 6.9, 7.4, 7.9, 8.4], "epsilon_2": [0.0, 0.005, 0.039, 0.115, 0.274, 0.489, 0.846, 1.261, 1.826]}, "notes_on_the_results": {"remarks": ["HSE06's highest filled and lowest empty levels at Γ, which may be a defect's, lie 4.64, 4.86, 4.72, 4.89 eV apart in the cells. It puts the six levels on each side of the gap 1.13 eV further apart, on average, than r²SCAN does.", "Tauc's line is fitted to the cells' mean r²SCAN spectrum of independent electrons, raised by that much, where α is 30,000 to 200,000 cm⁻¹. α first reaches 10,000 cm⁻¹ at 5.70 eV and 100,000 cm⁻¹ at 7.05 eV.", "The cells' own indices are 1.668, 1.669, 1.702, 1.702, and those cells' mean density is 2.903 g/cm³."]}, "run_times": ["melt and quench on the learned potential PET-MAD-S 1.6 (with VASP's single points, to correct its pressure), 6 runs (99 to 101 atoms): 5,315 to 8,053 s each on 4 vCPUs (AMD EPYC, Intel Xeon).", "r²SCAN+rVV10 relaxation in VASP, 6 runs (99 to 101 atoms): 225 to 572 s each on 16 vCPUs (AMD EPYC, Intel Xeon).", "r²SCAN response to a field in VASP, 4 runs (99 to 101 atoms): 1,117 to 1,870 s each on 16 vCPUs (AMD EPYC, Intel Xeon).", "r²SCAN+rVV10 force constants in VASP, 4 runs (99 to 101 atoms): 457 to 739 s each on 16 vCPUs (AMD EPYC).", "r²SCAN+rVV10 elastic constants in VASP, 6 runs (99 to 101 atoms): 640 to 1,029 s each on 16 vCPUs (AMD EPYC, Intel Xeon).", "HSE06 levels in VASP, 4 runs (99 to 101 atoms): 104 to 206 s each on 16 vCPUs (AMD EPYC, Intel Xeon).", "r²SCAN optical spectrum in VASP, 4 runs (99 to 101 atoms): 386 to 525 s each on 16 vCPUs (AMD EPYC, Intel Xeon)."]}